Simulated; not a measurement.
{"formula": "Mg8Ag2Sn", "space_group": "Imm2", "property": "electric field gradients and quadrupole couplings", "method": {"name": "r²SCAN", "program": "dft", "known_error": "In our tests on 74 crystals, 83 quadrupole couplings of various elements lay typically 10% from the measured ones, and within 25% four times in five, though small ones can be far off."}, "notes": ["The gradients are for atoms at rest. Vzz is the tensor's principal value of largest size. A coupling is the size of eQVzz/h, for the isotope's tabulated quadrupole moment Q (Stone, IAEA, INDC(NDS)-0833, 2021). A site's number counts its element's sites in the structure's order.", "Spin–orbit coupling is left out, which can move the gradients at and beside Sn. In our tests it moved some heavy elements' by next to nothing, and Bi's in Bi₂Se₃ by over half."], "caution": "Some of these results are doubtful; see the notes after them.", "structure": {"cell": {"a": 4.716, "b": 14.301, "c": 6.91}, "sites": [["Mg", "2a", 0, 0, 0], ["Mg", "2b", 0, 0.5, 0.2119], ["Mg", "4d", 0, 0.165, 0.6826], ["Mg", "4d", 0, 0.2049, 0.1343], ["Mg", "4d", 0, 0.3767, 0.8408], ["Ag", "4d", 0, 0.3398, 0.4361], ["Sn", "2a", 0, 0, 0.4191]], "relaxed_in": "r²SCAN", "starting_structure": "a calculated one from the Alexandria database"}, "values": {"sites": {"Mg1": {"Vzz_1e21_V_per_m2": 0.59, "asymmetry": 0.45, "Vzz_axis": "along a", "isotope": "25Mg", "quadrupole_coupling_size_MHz": 2.83, "highest_NQR_line_MHz": 0.817}, "Mg2": {"Vzz_1e21_V_per_m2": 0.78, "asymmetry": 0.63, "Vzz_axis": "along a", "isotope": "25Mg", "quadrupole_coupling_size_MHz": 3.74, "highest_NQR_line_MHz": 1.05}, "Mg3": {"Vzz_1e21_V_per_m2": 0.32, "asymmetry": 0.59, "Vzz_axis": "towards a neighbouring Sn", "isotope": "25Mg", "quadrupole_coupling_size_MHz": 1.52, "highest_NQR_line_MHz": 0.431}, "Mg4": {"Vzz_1e21_V_per_m2": 1.56, "asymmetry": 0.34, "Vzz_axis": "at 79° to its shortest bond (to Ag)", "isotope": "25Mg", "quadrupole_coupling_size_MHz": 7.5, "highest_NQR_line_MHz": 2.2}, "Mg5": {"Vzz_1e21_V_per_m2": -1.02, "asymmetry": 1.0, "isotope": "25Mg", "quadrupole_coupling_size_MHz": 4.92, "highest_NQR_line_MHz": 1.3}, "Ag": {"Vzz_1e21_V_per_m2": 2.37, "asymmetry": 0.35}, "Sn": {"Vzz_1e21_V_per_m2": 3.09, "asymmetry": 0.5}}}, "ground_state": {"method": "r²SCAN", "program": "dft", "energy_above_hull_meV_per_atom": 65, "magnetic_order": "none"}, "notes_on_the_results": {"notes": ["At Mg1, a coarser mesh of k-points changes the gradient by 5%.", "At Ag and Sn, a coarser mesh of k-points may change the gradient by up to a quarter, or by 0.04 × 10²¹ V/m² where it is small.", "Where the asymmetry is near 1, Vzz's sign and axis say little."]}, "run_times": {"this_property": ["r²SCAN single point with electric field gradients, 2 runs (11 atoms): 15 s (432 k-points) and 26 s (960 k-points) on 16 vCPUs (AMD EPYC)."]}}